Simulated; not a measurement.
{"formula": "Ta3Cr", "space_group": "P4/mmm", "property": "magnetic moments under pressure", "method": {"name": "r²SCAN, from cells of slightly less and more volume with the shape and atoms relaxed, at 0 K", "program": "dft", "known_error": "In our tests of r²SCAN on three strongly magnetic metals, the net moment's fall with pressure was within 12% of the measured one in two of them, but three times too small in YFe₂, and in 29 crystals whose d ln m/d ln V was 1 or more, another meta-GGA found no magnetic order in half, and typically differed by a factor of two in the rest."}, "notes": ["The values leave out spin–orbit coupling.", "The remaining notes are on the crystal's structure and ground state.", "r²SCAN puts the magnetic metals Cr, Fe and Co too low in energy beside many of their compounds, so one that has been made can seem unstable, most of all where that element is among its competing phases.", "r²SCAN can give a metal moments that are too large, or that the real one lacks, and can choose the wrong order."], "caution": "The crystal's structure or ground state is in some doubt; see the notes after the results.", "values": {"log_moment_slope_with_log_volume": 6.54, "hydrostatic_bulk_modulus_GPa": 201}, "structure": {"cell": {"a": 3.168, "c": 6.561}, "sites": [["Ta", "1a", 0, 0, 0], ["Ta", "2h", 0.5, 0.5, 0.2705], ["Cr", "1b", 0, 0, 0.5]], "relaxed_in": "r²SCAN", "starting_structure": "a calculated one from the Alexandria database"}, "ground_state": {"method": "r²SCAN", "program": "dft", "energy_above_hull_meV_per_atom": 81, "magnetic_order": "antiferromagnetic", "kind_of_order_is_decided_in_this_method": false}, "notes_on_the_results": {"notes": ["With 2% less and more volume (steps of 0.02 in ln V), and the shape and atoms relaxed, in the same magnetic order, the pressure changes by +4.18 and −3.86 GPa, which is a bulk modulus of 201 GPa. Each 1% of volume changes a by 0.32% and c by 0.36%.", "The integral of the spin density's size, which is 0.28 μB per atom, changes by −12.60% when squeezed and by +13.57% when stretched, so d ln m/d ln V is 6.54.", "The remaining notes are on the crystal's structure and ground state.", "The magnetic order is undecided, since the lowest states are too close to rank with confidence."]}, "run_times": {"this_property": ["r²SCAN relaxation in a fixed cell, 5 runs (8 atoms, 676 k-points, spin-polarised): from 11 s to 15 s (both of those: 3 steps) on 16 vCPUs (AMD EPYC), summing to 64 s."]}}